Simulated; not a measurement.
{"formula": "BaCoPaO5", "space_group": "C2/c", "property": "refractive index and optical absorption", "method": {"name": "r²SCAN+U by independent particles, moved to HSE06's gap, without excitons, local fields, phonons or spin–orbit coupling", "program": "dft", "known_error": "We have no test on magnets, and in our tests on 54 other crystals with direct gaps over 1.2 eV, it missed the refractive index measured below the gap by 3% on average."}, "notes": ["In a magnet one shift for all transitions is crude, and those within an ion's own shell, which colour many such crystals, are missing. If p, d or f levels of Pa form a band edge, spin–orbit coupling mixes them, which can brighten a weak or forbidden transition, though not one that parity forbids, and can shrink the spread between polarisations. r²SCAN+U misplaces the f levels of Pa, so the transitions from or to them are unreliable.", "The onsets share the error of HSE06's gap. In our tests on 44 magnetic insulators of 3d metals, HSE06 missed the measured gap, mostly an edge of absorption, by 0.7 eV on average, and was usually too wide.", "Coordinates of k are in the reciprocal axes of the conventional cell.", "The remaining notes are on the crystal's structure and ground state.", "Few compounds of Pa have been made, so a missing competing phase is likelier than usual.", "In our tests on oxides, the gap in r²SCAN with a U missed measured ones by 0.5 eV on average, and was about as often too wide as too narrow.", "r²SCAN+U can choose the wrong magnetic order, or give one to a crystal that really has none."], "structure": {"cell": {"a": 7.189, "b": 10.002, "c": 7.959, "beta": 111.82}, "sites": [["Ba", "4e", 0, 0.3365, 0.25], ["Co", "4e", 0, 0.6835, 0.25], ["Pa", "4a", 0, 0, 0], ["O", "4e", 0, 0.0763, 0.25], ["O", "8f", 0.0908, 0.201, 0.6096], ["O", "8f", 0.1843, 0.4369, 0.9052]], "relaxed_in": "r²SCAN+U (U = 2.3 eV on Co)", "starting_structure": "a calculated one from the Alexandria database"}, "values": {"refractive_index_at_long_wavelengths": 2.01, "electronic_permittivity": 4.02, "refractive_index_at_589_nm": 2.08, "refractive_index_at_589_nm_by_polarisation": {"at 27° from c": 2.01, "along b": 2.11, "at 49° from a": 2.12}, "birefringence_at_long_wavelengths": 0.096, "birefringence_at_589_nm": 0.116, "abbe_number": 16, "onset_of_direct_absorption_at_1_per_μm_eV": 3.03, "onset_above_band_gap_eV": 0.03, "onset_of_direct_absorption_at_10_per_μm_eV": 3.56, "direct_absorption_at_589_nm_per_μm": 0, "efficiency_of_an_ideal_solar_cell_0.5_μm_thick_by_direct_absorption_percent": 3.4}, "ground_state": {"method": "r²SCAN+U", "program": "dft", "energy_above_hull_meV_per_atom": 92, "magnetic_order": "antiferromagnetic"}, "notes_on_the_results": {"notes": ["Every transition is moved up by 1.31 eV, which makes the least direct gap 3.03 eV, as in HSE06. The band gap in HSE06 is 3.00 eV, and without phonons nothing is absorbed between the two.", "The transition across r²SCAN+U's least direct gap, at the zone-boundary point k = (0.5, 0.5, 0), is weak: its Kane energy 2|p|²/m is 0.03 eV, as a mean over polarisations. No transition at that point up to 3.0 eV higher has a mean Kane energy of 1 eV.", "Some polarisation reaches 1 per μm at 3.03 eV, and at 3.42 eV all of them do, a spread of 0.39 eV. The first polarisation lies nearly perpendicular to the bc plane and the last at 24° from c, 62° apart. In between, the strongest absorption falls back to 0.19 per μm, at 3.33 eV.", "Up to 10 eV, the mean ε₂, smoothed by 0.1 eV, has peaks of 2.0 at 4.2 eV, 2.0 at 4.8 eV, 3.2 at 6.8 eV and 3.9 at 9.1 eV.", "Sunlight (AM1.5G) offers 1.9 mA/cm² above the band gap of 3.00 eV, of which a film 500 nm thick on a mirror, with no reflection at its front, absorbs 1.4. With only the radiative loss of a perfect absorber with that gap, a film's efficiency would be 3.4%."]}, "run_times": {"this_property": ["HSE06 single point with band energies (16 atoms, 30 k-points, bands at 6 k-points, spin-polarised): 7.5 min on 16 vCPUs (Intel Xeon).", "r²SCAN+U single point with independent-particle optics, 2 runs (16 atoms, 180 k-points, spin-polarised): 1.8 min (1 k-point for the optics, 69 empty bands) and 14 min (99 empty bands, k·p interpolation between the k-points) on 16 vCPUs.", "Together these used 6.3 vCPU-hours."]}}